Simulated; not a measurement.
{"formula": "MnTaMoO6", "space_group": "P4_2nm", "property": "lattice thermal conductivity", "of": {"temperature_K": 300}, "method": {"name": "the phonons' Boltzmann equation with three-phonon, four-phonon and isotope scattering but none by spins, and wave-like tunnelling between branches, on forces from r²SCAN+U", "program": "The DFT code, phono3py 4.13 and FourPhonon 1.3, with our own scripts for the force constants", "known_error": "In our test of r²SCAN near 300 K on 44 crystals that are bonded in three dimensions, it lay typically 13% above single crystals' measured values and 50% above polycrystals', and one in ten was off by a factor of 2. None of those was a metal or a magnet, or held hydrogen."}, "notes": ["The crystal is taken as perfectly ordered, and any mixing of its elements on one kind of site, as in a solid solution, would usually lower the conductivity, and greatly if their masses differ widely.", "The conductivity is a mean over directions, for the perfect lattice as it is at 0 K, whether or not that survives to this temperature.", "The force constants were fitted to the forces in 40 randomly displaced supercells, with Born charges found by perturbation theory with PBEsol+U, on the crystal as relaxed in that, with a U of 3.9 eV on Mn and 4.38 eV on Mo.", "The forces are those of the antiferromagnetic state that was calculated, at 0 K. Heat that the spins carry is left out, and so is their scattering of phonons. That scattering would lower the lattice's part, above all where the spins are disordered. In our test at 300 K, MnF₂, MnO and MnTe, and NiO and Fe₂O₃ with a U, came out at 0.7 to 1.4 times their measured conductivities, but Cr₂O₃ at 3.4 times.", "The strongest bonds set the cubic forces' share, which says little of a loosely held atom.", "The carriers' medians are weighted by the heat that each mode carries, and that of the free path needn't be the product of the other two. These medians follow whichever modes still carry the heat, so more scattering can raise them.", "Branches are counted from the lowest at each wavevector.", "The phonons' mesh has 405 wavevectors, and a listed mode's share of the heat is that of all its equivalent wavevectors together. The modes nearest Γ also stand for the longer waves that the mesh misses, so their shares, and those of the lowest frequencies, depend on the mesh.", "Tunnelling between branches is in the conductivity, and is left out of the shares of the heat and of the medians.", "The heat capacity and the diffusivity too are the vibrations' alone.", "Wavevectors q are in the reciprocal axes of the conventional cell.", "The values leave out spin–orbit coupling.", "The remaining notes are on the crystal's structure and ground state.", "The gap in r²SCAN+U may be too narrow, but a U on Mo or W can also open a gap in a crystal that is really a metal.", "r²SCAN+U can choose the wrong magnetic order, or give one to a crystal that really has none."], "structure": {"cell": {"a": 4.704, "c": 9.413}, "sites": [["Mn", "2a", 0, 0, 0], ["Ta", "2a", 0, 0, 0.3401], ["Mo", "2a", 0, 0, 0.6674], ["O", "4c", 0.1888, 0.1888, 0.4999], ["O", "4c", 0.2076, 0.2076, 0.8238], ["O", "4c", 0.2142, 0.2142, 0.1812]], "relaxed_in": "r²SCAN+U (U = 1.7 eV on Mn and 2.7 eV on Mo)", "starting_structure": "a calculated one from the Alexandria database"}, "values": {"conductivity_W_per_m_K": 4.6, "conductivity_by_axis_W_per_m_K": {"a": 5.0, "b": 5.0, "c": 3.8}, "isotopically_pure_conductivity_W_per_m_K": 4.6, "conductivity_in_100_nm_grains_W_per_m_K": 3.4, "conductivity_by_axis_within_one_100_nm_grain_W_per_m_K": {"a": 3.8, "b": 3.8, "c": 2.7}, "frequency_below_which_heat_is_carried_in_100_nm_grains_cm-1": {"50%": 89, "90%": 253}, "percent_of_heat_by_the_lowest_three_branches_in_100_nm_grains": 46, "lattice_thermal_diffusivity_mm2_per_s": 1.7, "isochoric_heat_capacity_MJ_per_m3_K": 2.75, "heat_carriers": {"median_free_path_nm": 19, "median_speed_km_per_s": 3.0, "median_lifetime_ps": 4.8, "percent_of_heat_capacity_that_carries_half_the_heat": 0.78}, "frequency_below_which_heat_is_carried_cm-1": {"50%": 66, "90%": 214}, "percent_of_heat_by_frequency_cm-1": {"0 to 50": 40, "50 to 100": 29, "100 to 150": 14, "150 to 200": 5, "200 to 250": 4, "250 to 300": 3, "over 300": 4}, "percent_of_heat_by_branch": {"1": 22, "2": 16, "3": 20, "4": 9, "5": 10, "6": 3, "7 to 54": 20}, "modes_that_carry_the_most_heat": [{"branch": 3, "at": "q = (1/9, 0, 0)", "equivalent_wavevectors": 4, "frequency_cm-1": 47, "speed_km_per_s": 5.8, "lifetime_ps": 20, "percent_of_heat": 6.5}, {"branch": 1, "at": "q = (1/9, 0, 1/5)", "equivalent_wavevectors": 8, "frequency_cm-1": 34, "speed_km_per_s": 3.0, "lifetime_ps": 42, "percent_of_heat": 6.0}, {"branch": 1, "at": "q = (1/9, 0, 0)", "equivalent_wavevectors": 4, "frequency_cm-1": 27, "speed_km_per_s": 3.2, "lifetime_ps": 51, "percent_of_heat": 4.9}, {"branch": 2, "at": "q = (1/9, 0, 1/5)", "equivalent_wavevectors": 8, "frequency_cm-1": 45, "speed_km_per_s": 4.3, "lifetime_ps": 12, "percent_of_heat": 3.4}, {"branch": 3, "at": "q = (0, 0, 1/5)", "equivalent_wavevectors": 2, "frequency_cm-1": 47, "speed_km_per_s": 6.5, "lifetime_ps": 19, "percent_of_heat": 3.2}, {"branch": 2, "at": "q = (1/9, 0, 0)", "equivalent_wavevectors": 4, "frequency_cm-1": 39, "speed_km_per_s": 4.8, "lifetime_ps": 14, "percent_of_heat": 3.1}, {"branch": 4, "at": "q = (1/9, 0, 1/5)", "equivalent_wavevectors": 8, "frequency_cm-1": 66, "speed_km_per_s": 5.2, "lifetime_ps": 5.2, "percent_of_heat": 2.2}, {"branch": 2, "at": "q = (1/9, 1/9, 1/5)", "equivalent_wavevectors": 8, "frequency_cm-1": 48, "speed_km_per_s": 3.4, "lifetime_ps": 14, "percent_of_heat": 2.2}], "heat_capacity_weighted_anharmonic_linewidth_percent_of_frequency": 3.0, "cubic_forces_at_classical_thermal_displacements_percent_of_harmonic": 15, "four_phonon_percent_of_heat_carrying_phonons_scattering": 11, "tunnelling_percent_of_conductivity": 12}, "ground_state": {"method": "r²SCAN+U", "program": "dft", "energy_above_hull_meV_per_atom": 41, "magnetic_order": "antiferromagnetic"}, "notes_on_the_results": {"notes": ["The conductivity would be 13% higher without four-phonon scattering, and unchanged in the relaxation-time approximation.", "Our own correction for the longest sound waves, which phono3py's mesh samples poorly, gives 14% of the conductivity.", "The grains' walls are taken to scatter every phonon. The conductivity in grains includes 0.56 W/(m K) of tunnelling, which was calculated again with the walls' scattering added to the modes' widths. The values by axis within one grain include tunnelling.", "Tunnelling isn't calculated again for the mean values without four-phonon scattering and with one isotope of each element, but is held at 0.55 W/(m K).", "By the fitted force constants, the lowest optical mode at Γ is 61 cm⁻¹, moving the atoms mostly perpendicular to c, with 74% of its kinetic energy on Ta and 19% on Mo; and the lowest mode of the waves that double the cell, at A, is 41 cm⁻¹, moving the atoms mostly perpendicular to c, with 67% of its kinetic energy on Ta, 18% on Mo and 11% on Mn. A mode can be low because its atoms are heavy, so these shares needn't show which atom is held most loosely. But a separate calculation by frozen waves gave 29 cm⁻¹ for the lowest mode of the waves that double the cell. So at least one of the two calculations is off there, and the conductivity may be too.", "A separate calculation of its harmonic spectrum, by frozen waves, found no imaginary mode at its own wavevectors."]}, "run_times": {"this_property": ["Drawing of randomly displaced supercells: 3 s on 4 vCPUs (Intel Xeon).", "r²SCAN+U single point, 44 runs (spin-polarised): from 55 s (108 atoms, 6 k-points) to 9.3 min (180 atoms, 12 k-points) on 16 vCPUs (AMD EPYC), summing to 1.8 h.", "PBEsol+U single point, 2 runs (36 atoms, 32 k-points, spin-polarised): 22 to 27 s each on 4 vCPUs (AMD EPYC).", "PBEsol+U single point (36 atoms, 100 k-points, spin-polarised): 20 s on 16 vCPUs (AMD EPYC).", "PBEsol+U search for the lowest filling of the orbitals (36 atoms, 9 k-points, spin-polarised, light settings): 1.7 min on 4 vCPUs (AMD EPYC).", "PBEsol+U relaxation (36 atoms, 32 k-points, spin-polarised, 8 steps): 23 s on 16 vCPUs (AMD EPYC).", "PBEsol+U single point with band energies, 4 runs (36 atoms, 100 k-points, spin-polarised): from 44 s (bands at 30 k-points) to 60 s (bands at 45 k-points) on 16 vCPUs (AMD EPYC), summing to 3.2 min.", "PBEsol+U DFPT permittivity and Born charges with their ground state (36 atoms, 75 k-points, further k-points of its own for the field's response, spin-polarised): 2.0 min on 16 vCPUs (AMD EPYC).", "phono3py and FourPhonon, phonon Boltzmann transport with three-phonon scattering and randomly sampled four-phonon processes, after a fit of force constants to given forces (18 atoms, 405 three-phonon q-points): 3.9 min on 16 vCPUs (AMD EPYC).", "Together these used 32 vCPU-hours."]}}